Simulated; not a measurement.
{"formula": "RuSi4P4", "space_group": "P1", "property": "self-trapping of a carrier as a small polaron", "of": {"carrier": "electron"}, "method": {"name": "r²SCAN supercell at one k-point, searched from several distortions in PBEsol, with the carrier's self-interaction avoided by taking its energy from an orbital of the distorted, neutral cell and its forces from a run with a twentieth of it", "program": "VASP 6.6.1, with our DFT code for the permittivities", "known_error": "In 34 cases in oxides and halides, of which only three were free holes, it agreed with measurement on whether a carrier traps itself."}, "notes": ["A starting distortion around a single atom was calculated for Ru, and for no other element.", "Only a few of the crystal's bonds and sites were distorted, so a trap elsewhere isn't ruled out.", "The remaining notes are on the crystal's structure and ground state.", "The gap in r²SCAN is typically 20 to 30% too narrow, by our tests."], "values": {"trapping_energy_eV": 0.0}, "structure": {"cell": {"a": 4.952, "b": 5.652, "c": 6.181, "alpha": 85.5, "beta": 68.24, "gamma": 70.65}, "sites": [["Ru", "1a", 0, 0, 0], ["Si", "1a", 0.2375, 0.3455, 0.4333], ["Si", "1a", 0.3599, 0.5967, 0.8812], ["Si", "1a", 0.6713, 0.777, 0.2267], ["Si", "1a", 0.845, 0.974, 0.6902], ["P", "1a", 0.1609, 0.0181, 0.3199], ["P", "1a", 0.3425, 0.2297, 0.7592], ["P", "1a", 0.6209, 0.4132, 0.1237], ["P", "1a", 0.7677, 0.6447, 0.5643]], "relaxed_in": "r²SCAN", "starting_structure": "a calculated one from the Materials Project"}, "ground_state": {"method": "r²SCAN", "program": "our DFT code", "energy_above_hull_meV_per_atom": 0, "magnetic_order": "none"}, "notes_on_the_results": {"notes": ["The supercell has 54 atoms, and its images lie 9.6 Å apart. In that cell, at one mean-value k-point, away from Γ, VASP relaxed one starting distortion with PBEsol, in which it never bound the electron, and then that one with r²SCAN. In r²SCAN, at that k-point, the undistorted cell's lowest empty orbital is 43% on Ru, 34% on Si and 23% on P, counting only what lies within spheres about the atoms, which would miss much of it if it is s-like.", "No self-trapped electron was found. From the likeliest starting structure it spread too far to count as localised in both functionals, even when the forces that it exerts on the atoms were artificially increased. So the trapping energy is given as 0. A large polaron, wider than the cell, isn't ruled out."]}, "run_times": {"this_property": ["Our DFT code, r²SCAN single point (9 atoms, 75 k-points): 9 s on 4 vCPUs (AMD EPYC).", "Our DFT code, r²SCAN DFPT Γ-point phonons, permittivity and Born charges with their ground state (9 atoms, 120 k-points, further k-points of its own for the field's response): 59 s on 16 vCPUs (AMD EPYC)."]}}